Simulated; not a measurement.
{"formula": "TiS3", "space_group": "Cmcm", "property": "refractive index and optical absorption", "method": {"name": "r²SCAN+rVV10 by independent particles, moved to HSE06's gap, without excitons, local fields, phonons or spin–orbit coupling", "program": "dft", "known_error": "In our tests on 54 crystals with direct gaps over 1.2 eV, it missed the refractive index measured below the gap by 3% on average, while Abbe numbers were about a quarter too high, and absorption near the edge was often only half the measured."}, "notes": ["The onsets share the error of HSE06's gap. In our tests on 150 semiconductors to which it gave 1 to 4 eV, HSE06 missed the measured gap by 0.3 eV on average, and was up to about 1 eV too narrow in ionic ones.", "Coordinates of k are in the reciprocal axes of the conventional cell."], "caution": "Some of these results are doubtful; see the notes after them.", "structure": {"cell": {"a": 4.993, "b": 17.749, "c": 3.404}, "sites": [["Ti", "4c", 0, 0.175, 0.25], ["S", "4c", 0, 0.7253, 0.25], ["S", "8g", 0.204, 0.9095, 0.25]], "relaxed_in": "r²SCAN+rVV10", "starting_structure": "a calculated one from the Alexandria database"}, "values": {"refractive_index_at_long_wavelengths": 3.09, "electronic_permittivity": 9.56, "refractive_index_at_589_nm": 3.08, "refractive_index_at_589_nm_by_polarisation": {"along a": 3.43, "along b": 3.19, "along c": 2.63}, "birefringence_at_long_wavelengths": 0.42, "birefringence_at_589_nm": 0.796, "abbe_number": null, "onset_of_direct_absorption_at_1_per_μm_eV": 1.62, "onset_above_band_gap_eV": 0.62, "onset_of_direct_absorption_at_10_per_μm_eV": 1.84, "direct_absorption_at_589_nm_per_μm": 10, "efficiency_of_an_ideal_solar_cell_0.5_μm_thick_by_direct_absorption_percent": 17.4}, "ground_state": {"method": "r²SCAN+rVV10", "program": "dft", "energy_above_hull_meV_per_atom": 6, "magnetic_order": "none"}, "notes_on_the_results": {"notes": ["Every transition is moved up by 0.60 eV, which makes the least direct gap 1.00 eV, as in HSE06. That is also its band gap.", "The transition across r²SCAN+rVV10's least direct gap, at the zone-boundary point k = (0, 1, 0), is forbidden or nearly so: its Kane energy 2|p|²/m is under 0.01 eV. The first transition at that point whose mean Kane energy is 1 eV or more lies 0.91 eV higher.", "Direct absorption that is under 1 per μm, but can still matter in a thick piece, begins at the least direct gap of 1.00 eV.", "Some polarisation reaches 1 per μm at 1.61 eV, and at 1.79 eV all of them do, a spread of 0.19 eV. By axis, it is first reached at 1.66 eV along a, 1.79 eV along b and 1.61 eV along c.", "Up to 8 eV, the mean ε₂, smoothed, has peaks of 4.4 at 1.9 eV and 16 at 3.9 eV.", "Light of 589 nm lies above the direct gap, so the index there is the real part of a complex one, which we haven't tested and which can change fast with the wavelength. The mean index doesn't rise from 656 nm to 486, where it is 3.58 and 3.48, so it has no Abbe number.", "The mean indices, the absorption, its onsets and the efficiency are from n and k averaged over the three principal polarisations, whose permittivities are the eigenvalues of the complex tensor. The electronic permittivity is the mean of those eigenvalues in the static limit, and so needn't be the mean index squared. At 589 nm the three polarisations have indices of 2.63, 3.19 and 3.43, and coefficients 4πk/λ of 25, 3.6 and 2.4 per μm. Where the polarisations differ much, a real film or powder can be far from their mean, depending on its grains' size and orientation.", "Sunlight (AM1.5G) offers 48.1 mA/cm² above the band gap of 1.00 eV, of which a film 500 nm thick on a mirror, with no reflection at its front, absorbs 27.1. With only the radiative loss of a perfect absorber with that gap, a film's efficiency would be 17.4%. That is as uncertain as the absorption near the edge.", "The shift exceeds the gap that it corrects, so the strength of the absorption near the edge is uncertain. Local fields would lower the index and the absorption most for light polarised perpendicular to its layers. In our tests on four layered semiconductors, that index less the one within the layers was 0.2 to 0.6 too high, so a large birefringence may be half the real one, and a small one many times too small or of the wrong sign.", "The remaining notes are on the crystal's structure and ground state.", "The crystal lies 6 meV per atom above another structure of this formula, a measured one (COD 1520546) in space group P2_1/m.", "In r²SCAN+rVV10, a gap as narrow as this crystal's is often half the real one, or less."]}, "run_times": {"this_property": ["HSE06 single point with band energies (8 atoms, 96 k-points, bands at 1 k-point): 18 s on 16 vCPUs (AMD EPYC).", "r²SCAN+rVV10 single point with independent-particle optics, 2 runs (8 atoms, 240 k-points): 12 s (1 k-point for the optics, 21 empty bands) and 2.8 min (41 empty bands) on 4 vCPUs (AMD EPYC).", "Together these used 17 vCPU-minutes."]}}